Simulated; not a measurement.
{"formula": "RbCuNpS3", "space_group": "Cmcm", "property": "orbital make-up of the electronic states", "method": {"name": "r²SCAN, with Löwdin's projections of the states", "program": "our DFT code", "known_error": "In our tests on 61 crystals, our DFT code and VASP agreed within 0.05 eV on a centre and 1 point on a share nine times in ten, but another choice of orbitals often changes a share by 10 to 60% of itself, and typically moves a centre by 0.1 eV, or by 0.3 for an early metal's d and 0.7 for a metal's p."}, "notes": ["Our DFT code projects the states on free atoms' orbitals, made orthogonal by Löwdin's method, and our own script averages over energy, so counts and shares are approximate.", "A shell's centre is the mean energy of the middle 80% of its filled states, over all its element's atoms, and its marks are the means around their 10% and 90% points. Its count includes its share of the bonds, so a formally empty shell has one too.", "Energies are from the valence-band top, and states are counted down to −12 eV, or −17 for Rb 4p, Np 6d and S 3p. A shell may have gaps between its marks, so its centre is a mean and needn't be a level. Weight in a distant band can pull a mark far out, and the centre too.", "In reality the 5f states of Np are much changed by spin–orbit coupling and by correlation, which are left out, so their figures are only a rough guide.", "The shares of the highest filled and the lowest empty state are means over any states that are degenerate with them. Those within 0.3 eV can differ, since a flatter band nearby can outweigh that state.", "The rest of the states lies in shells that aren't named, such as most elements' outer s, or in no orbital, as between the atoms. Most metals' empty p shells aren't projected on, so their neighbours' counts and shares take in part of that weight.", "The d shell of Np is wide enough to take in part of the neighbours' states, so its weight in the filled states can be too high.", "These states are calculated without spin–orbit coupling, which would split Rb 4p.", "The remaining notes are on the crystal's structure and ground state.", "A partly filled 5f shell has several states in r²SCAN, and a calculation can end in one that is up to 0.1 eV per atom above the lowest, with another gap and another ranking of the magnetic orders.", "The ground state's moments on neptunium are the spins alone, without the orbital moments that spin–orbit coupling brings. The real moments on neptunium, and their order, may be quite different, or they may vanish.", "r²SCAN puts the filled 5f levels of neptunium too high and the empty ones too low, so the real gap may be much wider than r²SCAN's.", "r²SCAN can choose the wrong magnetic order, or give one to a crystal that really has none."], "caution": "The crystal's structure or ground state is in some doubt; see the notes after the results.", "values": {"filled_shells": {"Rb 4p": {"electrons_per_atom": 6.0, "centre_eV": -10.78, "lower_mark_eV": -11.0, "upper_mark_eV": -10.7}, "Cu 3d": {"electrons_per_atom": 9.7, "centre_eV": -1.94, "lower_mark_eV": -3.4, "upper_mark_eV": -0.6}, "Np 6d": {"electrons_per_atom": 2.4, "centre_eV": null, "lower_mark_eV": null, "upper_mark_eV": -1.2}, "Np 5f": {"electrons_per_atom": 4.0, "centre_eV": -0.78, "lower_mark_eV": -2.3, "upper_mark_eV": -0.2}, "S 3p": {"electrons_per_atom": 4.7, "centre_eV": -2.68, "lower_mark_eV": -4.2, "upper_mark_eV": -0.8}}, "shares_within_0.3_eV_of_the_valence_band_top_percent": {"Np 5f": 48, "S 3p": 30, "Cu 3d": 17, "Np 6d": 2, "the rest": 2}, "shares_within_0.3_eV_of_the_conduction_band_bottom_percent": {"Np 5f": 82, "S 3p": 9, "Np 6d": 3, "Cu 3d": 2, "the rest": 3}, "shares_of_the_highest_filled_state_percent": {"Np 5f": 53, "S 3p": 33, "Cu 3d": 11, "the rest": 2}, "shares_of_the_lowest_empty_state_percent": {"Np 5f": 85, "S 3p": 7, "the rest": 7}, "other_spins_edge_below_the_valence_band_top_eV": 0.24, "other_spins_edge_above_the_conduction_band_bottom_eV": 0.67, "top_and_bottom_have_opposite_spins": false}, "structure": {"cell": {"a": 3.998, "b": 14.558, "c": 10.321}, "sites": [["Rb", "4c", 0, 0.2587, 0.25], ["Cu", "4c", 0, 0.5343, 0.25], ["Np", "4a", 0, 0, 0], ["S", "4c", 0, 0.9444, 0.25], ["S", "8f", 0, 0.3819, 0.5621]], "relaxed_in": "r²SCAN", "starting_structure": "a measured one from the Crystallography Open Database"}, "ground_state": {"method": "r²SCAN", "program": "our DFT code", "energy_above_hull_meV_per_atom": 0, "magnetic_order": "ferromagnetic", "kind_of_order_is_decided_in_this_method": false}, "notes_on_the_results": {"notes": ["Part of Np 6d lies far down, among the s bands, which pull its lower mark down to −12.5 eV, and can pull its centre too, which comes out at −4.51 eV, so neither is given as a value.", "The highest energy at which Rb 4p holds most of the states is −10.61 eV, and the next band begins 5.20 eV above that.", "The remaining notes are on the crystal's structure and ground state.", "The magnetic order is undecided, since the states that were compared may fill their orbitals differently.", "An earlier run with moments ended about 32 meV per atom below the ground state that is given, in a state of the electrons that the final runs didn't find again. So the crystal's energy is probably too high by about that, and the differences between its magnetic orders are in doubt."]}, "run_times": {"this_property": ["Our DFT code, r²SCAN single point with density of states (12 atoms, 192 k-points, 1,350-point k-mesh for the density of states, spin-polarised): 3.3 min on 16 vCPUs (AMD EPYC)."]}}